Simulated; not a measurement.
{"formula": "CdZnSi2P4", "space_group": "I-4", "property": "lattice thermal conductivity", "of": {"temperature_K": 300}, "method": {"name": "the phonons' Boltzmann equation with three-phonon, four-phonon and isotope scattering, and wave-like tunnelling between branches, on forces from r²SCAN", "program": "The DFT code, phono3py 4.13 and FourPhonon 1.3, with our own scripts for the force constants", "known_error": "In our test of r²SCAN near 300 K on 44 crystals that are bonded in three dimensions, it lay typically 13% above single crystals' measured values and 50% above polycrystals', and one in ten was off by a factor of 2."}, "notes": ["Cd and Zn are ordered here on sites with like surroundings, over which a real sample may mix them at random. The conductivity is the ordered model's. Scattering by disorder is left out, so the disordered alloy's may be several times lower, above all where it mixes unlike masses.", "The conductivity is a mean over directions, for the perfect lattice as it is at 0 K, whether or not that survives to this temperature.", "The force constants were fitted to the forces in 178 randomly displaced supercells, with Born charges found by perturbation theory with r²SCAN.", "The strongest bonds set the cubic forces' share, which says little of a loosely held atom.", "The carriers' medians are weighted by the heat that each mode carries, and that of the free path needn't be the product of the other two. These medians follow whichever modes still carry the heat, so more scattering can raise them.", "Branches are counted from the lowest at each wavevector.", "The phonons' mesh has 1,210 wavevectors, and a listed mode's share of the heat is that of all its equivalent wavevectors together. The modes nearest Γ also stand for the longer waves that the mesh misses, so their shares, and those of the lowest frequencies, depend on the mesh.", "Tunnelling between branches is in the conductivity, and is left out of the shares of the heat and of the medians.", "The grains' walls are taken to scatter every phonon. The values by axis within one grain have the bulk crystal's tunnelling.", "Wavevectors q are in the reciprocal axes of the conventional cell.", "The remaining notes are on the crystal's structure and ground state.", "The gap in r²SCAN is typically 20 to 30% too narrow, by our tests."], "values": {"conductivity_W_per_m_K": 15, "conductivity_by_axis_W_per_m_K": {"a": 16, "b": 16, "c": 15}, "isotopically_pure_conductivity_W_per_m_K": 16, "conductivity_in_100_nm_grains_W_per_m_K": 4.5, "conductivity_by_axis_within_one_100_nm_grain_W_per_m_K": {"a": 4.7, "b": 4.7, "c": 4.1}, "frequency_below_which_heat_is_carried_in_100_nm_grains_cm-1": {"50%": 65, "90%": 199}, "percent_of_heat_by_the_lowest_three_branches_in_100_nm_grains": 64, "lattice_thermal_diffusivity_mm2_per_s": 8.8, "isochoric_heat_capacity_MJ_per_m3_K": 1.75, "heat_carriers": {"median_free_path_nm": 410, "median_speed_km_per_s": 3.2, "median_lifetime_ps": 94, "percent_of_heat_capacity_that_carries_half_the_heat": 0.27}, "frequency_below_which_heat_is_carried_cm-1": {"50%": 42, "90%": 97}, "percent_of_heat_by_frequency_cm-1": {"0 to 40": 49, "40 to 60": 29, "60 to 80": 11, "80 to 100": 2, "100 to 120": 3, "120 to 140": 0, "140 to 160": 1, "160 to 180": 1, "180 to 200": 2, "over 200": 3}, "percent_of_heat_by_branch": {"1": 35, "2": 29, "3": 25, "4": 2, "5": 2, "6": 1, "7 to 24": 7}, "modes_that_carry_the_most_heat": [{"branch": 3, "at": "q = (1/11, 0, 0)", "equivalent_wavevectors": 4, "frequency_cm-1": 33, "speed_km_per_s": 5.9, "lifetime_ps": 260, "percent_of_heat": 8.6}, {"branch": 1, "at": "q = (1/11, 0, 1/5)", "equivalent_wavevectors": 8, "frequency_cm-1": 24, "speed_km_per_s": 2.8, "lifetime_ps": 440, "percent_of_heat": 6.0}, {"branch": 2, "at": "q = (1/11, 0, 0)", "equivalent_wavevectors": 4, "frequency_cm-1": 23, "speed_km_per_s": 4.0, "lifetime_ps": 370, "percent_of_heat": 5.5}, {"branch": 3, "at": "q = (1/11, 0, 1/5)", "equivalent_wavevectors": 8, "frequency_cm-1": 52, "speed_km_per_s": 5.4, "lifetime_ps": 87, "percent_of_heat": 4.6}, {"branch": 3, "at": "q = (0, 0, 1/5)", "equivalent_wavevectors": 2, "frequency_cm-1": 36, "speed_km_per_s": 5.4, "lifetime_ps": 240, "percent_of_heat": 4.1}, {"branch": 1, "at": "q = (1/11, 0, 0)", "equivalent_wavevectors": 4, "frequency_cm-1": 21, "speed_km_per_s": 3.8, "lifetime_ps": 290, "percent_of_heat": 4.0}, {"branch": 1, "at": "q = (1/11, 1/11, 0)", "equivalent_wavevectors": 4, "frequency_cm-1": 24, "speed_km_per_s": 3.0, "lifetime_ps": 480, "percent_of_heat": 3.6}, {"branch": 2, "at": "q = (1/11, 1/11, 1/5)", "equivalent_wavevectors": 8, "frequency_cm-1": 33, "speed_km_per_s": 3.0, "lifetime_ps": 200, "percent_of_heat": 3.0}], "heat_capacity_weighted_anharmonic_linewidth_percent_of_frequency": 0.74, "cubic_forces_at_classical_thermal_displacements_percent_of_harmonic": 16, "four_phonon_percent_of_heat_carrying_phonons_scattering": 7, "tunnelling_percent_of_conductivity": 1}, "structure": {"cell": {"a": 5.527, "c": 10.512}, "sites": [["Cd", "2a", 0, 0, 0], ["Zn", "2c", 0, 0.5, 0.25], ["Si", "2b", 0, 0, 0.5], ["Si", "2d", 0, 0.5, 0.75], ["P", "8g", 0.2183, 0.2385, 0.6304]], "relaxed_in": "r²SCAN", "starting_structure": "a calculated one from the Open Quantum Materials Database"}, "ground_state": {"method": "r²SCAN", "program": "dft", "energy_above_hull_meV_per_atom": 14, "magnetic_order": "none"}, "notes_on_the_results": {"notes": ["The conductivity would be 8% higher without four-phonon scattering, and 1% lower in the relaxation-time approximation.", "Our own correction for the longest sound waves, which phono3py's mesh samples poorly, gives 20% of the conductivity.", "By the fitted force constants, the lowest optical mode at Γ is 86 cm⁻¹, moving the atoms mostly perpendicular to c, with 44% of its kinetic energy on Cd, 33% on Zn and 19% on P; and the lowest mode of the waves that double the cell, at q = (1/2, 1/2, 0), is 67 cm⁻¹, moving the atoms mostly perpendicular to c, with 72% of its kinetic energy on Cd and 17% on P.", "A separate calculation of its harmonic spectrum, by frozen waves, found no imaginary mode at its own wavevectors."]}, "run_times": {"this_property": ["Drawing of randomly displaced supercells: 1 s on 4 vCPUs (AMD EPYC).", "r²SCAN single point, 76 runs: from 6 s (40 atoms, 9 k-points) to 18 s (40 atoms, 24 k-points) on 16 vCPUs, summing to 13 min.", "r²SCAN single point, 106 runs: from 11 s (24 atoms, 12 k-points) to 43 s (40 atoms, 2×2×2 k-mesh) on 4 vCPUs (AMD EPYC), summing to 38 min.", "r²SCAN DFPT permittivity and Born charges with their ground state (8 atoms, 5×5×5 k-mesh, further k-points of its own for the field's response): 16 s on 16 vCPUs (AMD EPYC).", "phono3py and FourPhonon, phonon Boltzmann transport with three-phonon scattering and randomly sampled four-phonon processes, after a fit of force constants to given forces (8 atoms, 1,210 three-phonon q-points): 2.4 min on 16 vCPUs (Intel Xeon).", "Together these used 6.6 vCPU-hours."]}}